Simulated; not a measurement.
{"formula": "Na6AuBr8", "space_group": "I4/mmm", "property": "refractive index and optical absorption", "method": {"name": "r²SCAN+rVV10 by independent particles, moved to HSE06's gap, without excitons, local fields, phonons or spin–orbit coupling", "program": "dft", "known_error": "We have no test on magnets, and in our tests on 54 other crystals with direct gaps over 1.2 eV, it missed the refractive index measured below the gap by 3% on average."}, "notes": ["The onsets share the error of HSE06's gap. We have no test on such magnets, and in our tests on 44 magnetic insulators of 3d metals HSE06 missed the measured gap by 0.7 eV on average.", "The remaining notes are on the crystal's structure and ground state.", "Without a U, the gap in r²SCAN+rVV10 of a compound with moments on an open d shell can be several times too narrow.", "r²SCAN+rVV10 can choose the wrong magnetic order, or give one to a crystal that really has none."], "caution": "Some of these results are doubtful; see the notes after them.", "structure": {"cell": {"a": 8.216, "c": 11.886}, "sites": [["Na", "4c", 0, 0.5, 0], ["Na", "8f", 0.25, 0.25, 0.25], ["Au", "2a", 0, 0, 0], ["Br", "4d", 0, 0.5, 0.25], ["Br", "4e", 0, 0, 0.2785], ["Br", "8h", 0.2245, 0.2245, 0]], "relaxed_in": "r²SCAN+rVV10", "starting_structure": "a calculated one from the Alexandria database"}, "values": {"refractive_index_at_long_wavelengths": 1.86, "electronic_permittivity": 3.48, "refractive_index_at_589_nm": 1.79, "refractive_index_at_589_nm_by_polarisation": {"across c": 1.9, "along c": 1.55}, "birefringence_at_long_wavelengths": 0.162, "birefringence_at_589_nm": 0.41, "abbe_number": null, "onset_of_direct_absorption_at_1_per_μm_eV": 1.48, "onset_above_band_gap_eV": 0.03, "onset_of_direct_absorption_at_10_per_μm_eV": 2.63, "direct_absorption_at_589_nm_per_μm": 5.5, "efficiency_of_an_ideal_solar_cell_0.5_μm_thick_by_direct_absorption_percent": 17.7}, "ground_state": {"method": "r²SCAN+rVV10", "program": "dft", "energy_above_hull_meV_per_atom": 39, "magnetic_order": "antiferromagnetic"}, "notes_on_the_results": {"notes": ["Every transition is moved up by 0.77 eV, which makes the least direct gap 1.48 eV, as in HSE06. The band gap in HSE06 is 1.45 eV, and without phonons nothing is absorbed between the two.", "The transition across r²SCAN+rVV10's least direct gap is weak: its Kane energy 2|p|²/m is 0.01 eV, as a mean over polarisations (0.02 across c and 0.00 along c). No transition at that point up to 3.0 eV higher has a mean Kane energy of 1 eV.", "The polarisations' onsets lie close together: their spread, from where one reaches 1 per μm to where all do, is 0.01 eV.", "Up to 8 eV, the mean ε₂, smoothed by 0.1 eV, has 5 peaks, of which the lowest in energy and the most prominent are 0.90 at 2.0 eV, 1.1 at 2.7 eV, 1.3 at 3.8 eV and 2.0 at 4.7 eV.", "Light of 589 nm lies above the direct gap, so the index there is the real part of a complex one, which we haven't tested and which can change fast with the wavelength. The mean index rises by 0.0208 from 656 to 486 nm, for an Abbe number of 38.0, which doesn't count, since the crystal absorbs at or near those wavelengths.", "Sunlight (AM1.5G) offers 30.8 mA/cm² above the band gap of 1.45 eV, of which a film 500 nm thick on a mirror, with no reflection at its front, absorbs 16.9. With only the radiative loss of a perfect absorber with that gap, a film's efficiency would be 17.7%. That is as uncertain as the absorption near the edge.", "The shift exceeds the gap that it corrects, so the strength of the absorption near the edge is uncertain. Where that absorption is strong, the index is uncertain too, even at long wavelengths. In a magnet one shift for all transitions is crude, and those within an ion's own shell, which colour many such crystals, are missing. If p, d or f levels of Au form a band edge, spin–orbit coupling mixes them, which can brighten a weak or forbidden transition, though not one that parity forbids.", "The order of its spins splits polarisations that the given structure makes alike, so the spread of the onsets is unsure, and the birefringence may owe something to that order.", "The remaining notes are on the crystal's structure and ground state.", "The crystal's relaxation began in space group Fm-3m with 15 atoms in the primitive cell, and didn't keep that symmetry."]}, "run_times": {"this_property": ["HSE06 single point with band energies (30 atoms, 8 k-points, bands at 5 k-points, spin-polarised): 64 s on 32 vCPUs (Intel Xeon).", "r²SCAN+rVV10 single point with independent-particle optics (30 atoms, 72 k-points, 36-point k-mesh for the optics, 273 bands, k·p interpolation between the k-points, spin-polarised): 2.0 min on 16 vCPUs (Intel Xeon).", "r²SCAN+rVV10 single point with independent-particle optics (30 atoms, 72 k-points, 1 k-point for the optics, 46 empty bands, spin-polarised): 58 s on 16 vCPUs (Intel Xeon).", "Together these used 81 vCPU-minutes."]}}